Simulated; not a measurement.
{"formula": "Ba3Sr5Cu6Co2O24", "space_group": "Cm", "property": "relaxed structure and formation energy", "method": {"name": "r²SCAN", "program": "dft", "known_error": "On oxides and halides in our tests, it missed measured formation enthalpies by 0.07 eV per atom and volumes by 1% on average. Its competing phases and elements may have used any of our builds. Put on one zero, their energies agreed within 0.13 meV per atom in nine of ten, but about one magnetic run in fifty ended in another state."}, "notes": ["A learned potential took the relaxation's first steps, and DFT finished it. No distortion of lower symmetry was looked for, except any that an order of spins or orbitals brings, so the crystal may be unstable against one.", "The hull is built from a list of measured and predicted phases of these elements, in the same method. Most of those were relaxed by a learned potential and then loosely by DFT, which in a few left the potential's cell as it was.", "In our tests the cohesive energies of 22 transition metals missed by 0.4 eV per atom on average, and a compound carries its elements' errors in proportion.", "The states at the Fermi level are averaged over about 0.1 eV.", "A label such as Ba1 counts that element's sites, in the structure's order.", "Without a U, r²SCAN can turn an insulating oxide or halide with moments into a metal.", "r²SCAN can give a metal moments that are too large, or that the real one lacks, and can choose the wrong order."], "caution": "Some of these results are doubtful; see the notes after them.", "structure": {"cell": {"a": 15.457, "b": 15.516, "c": 11.003, "beta": 134.5}, "sites": [["Ba", "2a", 0, 0, 0], ["Ba", "2a", 0.4952, 0, 0.9856], ["Ba", "4b", 0.2448, 0.2519, 0.9911], ["Ba", "4b", 0.4956, 0.2512, 0.9916], ["Sr", "2a", 0.2399, 0, 0.9931], ["Sr", "2a", 0.2466, 0, 0.4816], ["Sr", "2a", 0.4851, 0, 0.4831], ["Sr", "2a", 0.748, 0, 0.4839], ["Sr", "2a", 0.7524, 0, 0.0043], ["Sr", "2a", 0.9843, 0, 0.4821], ["Sr", "4b", 0.2462, 0.2508, 0.4844], ["Sr", "4b", 0.486, 0.2502, 0.4823], ["Cu", "4b", 0.2443, 0.3754, 0.2407], ["Cu", "4b", 0.2461, 0.1254, 0.2411], ["Cu", "4b", 0.4935, 0.1244, 0.7375], ["Cu", "4b", 0.4946, 0.3754, 0.7377], ["Cu", "4b", 0.4977, 0.1222, 0.2472], ["Cu", "4b", 0.4988, 0.3749, 0.2491], ["Co", "4b", 0.2337, 0.3786, 0.7187], ["Co", "4b", 0.2353, 0.1176, 0.724], ["O", "2a", 0.005, 0, 0.2636], ["O", "2a", 0.2255, 0, 0.7034], ["O", "2a", 0.2506, 0, 0.2465], ["O", "2a", 0.48, 0, 0.2208], ["O", "2a", 0.4815, 0, 0.7234], ["O", "2a", 0.7487, 0, 0.2446], ["O", "2a", 0.7511, 0, 0.7503], ["O", "2a", 0.9999, 0, 0.7337], ["O", "4b", 0.0004, 0.2579, 0.2529], ["O", "4b", 0.1124, 0.1301, 0.7174], ["O", "4b", 0.1186, 0.3777, 0.244], ["O", "4b", 0.1197, 0.3874, 0.4937], ["O", "4b", 0.1207, 0.378, 0.9868], ["O", "4b", 0.1218, 0.1232, 0.988], ["O", "4b", 0.1221, 0.1335, 0.4963], ["O", "4b", 0.1302, 0.1262, 0.2578], ["O", "4b", 0.1308, 0.3877, 0.7466], ["O", "4b", 0.2382, 0.2669, 0.7305], ["O", "4b", 0.2494, 0.2505, 0.2492], ["O", "4b", 0.3437, 0.1211, 0.9451], ["O", "4b", 0.3533, 0.1303, 0.721], ["O", "4b", 0.3619, 0.3819, 0.7372], ["O", "4b", 0.3649, 0.3759, 0.4895], ["O", "4b", 0.37, 0.1208, 0.2368], ["O", "4b", 0.3759, 0.1254, 0.491], ["O", "4b", 0.3757, 0.3758, 0.2548], ["O", "4b", 0.3805, 0.3784, 0.0169], ["O", "4b", 0.4889, 0.249, 0.7276]], "relaxed_in": "r²SCAN", "before_relaxation": {"source": "a calculated one from the Materials Project", "space_group": "Pm", "cell": {"a": 7.854, "b": 7.873, "c": 7.863, "beta": 90.03}, "sites": [["Ba", "1a", 0, 0, 0], ["Ba", "1a", 0.0003, 0, 0.5032], ["Ba", "1b", 0.0003, 0.5, 0.9999], ["Sr", "1a", 0.4942, 0, 0.5063], ["Sr", "1a", 0.4947, 0, 0.9979], ["Sr", "1b", 0.002, 0.5, 0.5053], ["Sr", "1b", 0.4933, 0.5, 0.5061], ["Sr", "1b", 0.4939, 0.5, 0.9966], ["Cu", "2c", 0.2472, 0.2504, 0.2522], ["Cu", "2c", 0.2481, 0.2502, 0.7515], ["Cu", "2c", 0.747, 0.2501, 0.7519], ["Co", "2c", 0.7415, 0.2514, 0.2538], ["O", "1a", 0.2612, 0, 0.2536], ["O", "1a", 0.2614, 0, 0.7504], ["O", "1a", 0.7323, 0, 0.751], ["O", "1a", 0.7399, 0, 0.2531], ["O", "1b", 0.2558, 0.5, 0.2584], ["O", "1b", 0.2569, 0.5, 0.746], ["O", "1b", 0.737, 0.5, 0.7461], ["O", "1b", 0.7412, 0.5, 0.2543], ["O", "2c", 0.2565, 0.2561, 0.5004], ["O", "2c", 0.2615, 0.2516, 0.0032], ["O", "2c", 0.4986, 0.2522, 0.75], ["O", "2c", 0.5026, 0.2512, 0.2537], ["O", "2c", 0.7382, 0.251, 0.0087], ["O", "2c", 0.7407, 0.2536, 0.4959], ["O", "2c", 0.9892, 0.2543, 0.2561], ["O", "2c", 0.9958, 0.2571, 0.7448]]}}, "values": {"formation_energy_eV_per_atom": -1.613, "energy_above_hull_meV_per_atom": 142, "cohesive_energy_eV_per_atom": 4.52, "band_gap_eV": 0.0, "states_at_fermi_level_per_eV_per_atom": 0.36, "unenhanced_sommerfeld_coefficient_mJ_per_K2_per_mol_of_atoms": 0.86, "density_g_per_cm3": 6.12, "volume_Å3_per_atom": 11.76, "magnetic_order": "ferrimagnetic", "kind_of_order_is_decided_in_this_method": true, "net_moment_μB_per_formula_unit": 0.94, "dimensions_of_bonding": 3, "is_polar": true, "nearest_neighbours_Å": {"Co–O": 1.74, "Cu–O": 1.82, "Sr–O": 2.59, "Ba–O": 2.7}, "neighbours": {"Ba1, Ba2 and Ba3": "12 O at 2.70 to 2.98 Å [BaO₁₂ cuboctahedron]", "Ba4": "12 O at 2.78 to 2.86 Å [BaO₁₂ cuboctahedron]", "Sr1, Sr5 and Sr8": "12 O at 2.61 to 3.03 Å [SrO₁₂ cuboctahedron]", "Sr2, Sr3, Sr4 and Sr6": "12 O at 2.59 to 2.96 Å [SrO₁₂ cuboctahedron]", "Sr7": "12 O at 2.62 to 2.93 Å [SrO₁₂ cuboctahedron]", "Cu1, Cu2 and Cu4": "6 O at 1.92 to 2.05 Å [CuO₆ octahedron, angles 87 to 95°]", "Cu3": "6 O at 1.93 to 2.06 Å [CuO₆ octahedron, angles 87 to 95°]", "Cu5": "6 O (5 at 1.86 to 1.94 and 1 at 2.37 Å) [CuO₆ octahedron, uneven bonds, angles 83 to 93°]", "Cu6": "6 O at 1.82 to 2.06 Å [CuO₆ octahedron, uneven bonds, angles 85 to 93°]", "Co1 and Co2": "6 O (5 at 1.74 to 1.90 and 1 at 2.32 to 2.34 Å) [CoO₆ octahedron, uneven bonds, angles 82 to 97°]", "O1, O3, O4, O5, O6, O8, O24 and O26": "2 Cu at 1.90 to 1.95 Å (167 to 177° apart), 3 Sr at 2.59 to 2.99 Å and 1 Ba at 2.74 to 2.93 Å", "O2": "2 Co at 1.83 Å (170° apart), 3 Sr (1 at 2.66, 1 at 2.68 and 1 at 3.03 Å) and 1 Ba at 2.98 Å", "O7": "2 Co at 1.90 Å (165° apart), 1 Ba at 2.74 Å and 3 Sr (1 at 2.78, 1 at 2.90 and 1 at 2.93 Å)", "O9, O11, O16, O19 and O28": "2 Cu at 1.86 to 2.06 Å (174 to 179° apart), 2 Sr at 2.61 to 2.73 Å and 2 Ba at 2.78 to 2.83 Å", "O10 and O17": "1 Co at 1.82 to 1.86 Å, 1 Cu at 1.99 to 2.06 Å (Co–O–Cu 167 to 170°), 3 Sr at 2.62 to 2.99 Å and 1 Ba at 2.85 to 2.86 Å", "O12 and O15": "1 Co at 1.77 to 1.80 Å, 1 Cu at 1.94 Å (Co–O–Cu 168 to 171°) and 4 Sr at 2.66 to 2.93 Å", "O13 and O14": "2 Cu at 1.96 to 1.99 Å (177 to 178° apart), 1 Sr at 2.62 to 2.69 Å and 3 Ba at 2.70 to 2.81 Å", "O18": "2 Co at 1.74 and 2.32 Å (176° apart), 2 Sr at 2.79 and 2.81 Å and 2 Ba at 2.81 and 2.85 Å", "O20": "1 Co at 1.74 Å, 1 Cu at 2.37 Å (Co–O–Cu 177°), 1 Sr at 2.75 Å and 3 Ba (1 at 2.78, 1 at 2.79 and 1 at 2.86 Å)", "O21 and O22": "1 Co at 1.85 to 1.86 Å, 1 Cu at 2.05 Å (Co–O–Cu 170 to 174°), 2 Sr at 2.64 to 2.85 Å and 2 Ba at 2.76 to 2.90 Å", "O23 and O25": "2 Cu at 1.94 to 1.96 Å (175 to 176° apart) and 4 Sr at 2.61 to 2.76 Å", "O27": "1 Cu at 1.82 Å, 1 Co at 2.34 Å (Cu–O–Co 177°), 1 Sr at 2.67 Å and 3 Ba (2 at 2.74 and 1 at 2.80 Å)"}, "shortest_distances_of_other_pairs_Å": {"Sr–Cu": 3.27, "Sr–Co": 3.32, "Ba–Cu": 3.33, "Ba–Co": 3.4, "Co–Co": 3.65, "Sr–Sr": 3.67, "Cu–Co": 3.7, "Ba–Sr": 3.76, "Cu–Cu": 3.79, "Ba–Ba": 3.86}, "lowest_mixture_of_other_formulas": [{"formula": "SrCu2O4", "space_group": "I4_1/a", "share_of_atoms": 0.525, "formation_energy_eV_per_atom": -1.467, "structure_is_by_analogy": true}, {"formula": "BaCoO3", "space_group": "P6_3/mmc", "share_of_atoms": 0.25, "formation_energy_eV_per_atom": -2.052, "structure_is_from": "the Materials Project"}, {"formula": "SrO2", "space_group": "C2/c", "share_of_atoms": 0.15, "formation_energy_eV_per_atom": -2.097, "structure_is_from": "OQMD"}, {"formula": "BaO2", "space_group": "I4/mmm", "share_of_atoms": 0.075, "formation_energy_eV_per_atom": -2.087, "structure_is_from": "the Materials Project"}], "energy_above_that_mixture_meV_per_atom": 142}, "notes_on_the_results": {"notes": ["The crystal's relaxation began in space group Pm with 40 atoms in the primitive cell, and didn't keep that symmetry.", "Through their 12 O, Ba1 to Ba3 each share faces with 2 Ba, 4 Sr, 6 Cu and 2 Co, and corners with 4 Ba and 8 Sr. Through its 12 O, Ba4 shares faces with 4 Ba, 2 Sr, 6 Cu and 2 Co, and corners with 12 Sr. Through its 12 O, each Sr shares faces with 0 to 4 Ba, 2 to 6 Sr, 6 Cu and 2 Co, and corners with 4 to 8 Ba and 4 to 8 Sr. Through their 6 O, Cu1 and Cu2 each share faces with 3 Ba and 5 Sr, and corners with 6 Cu (Cu–O–Cu 174 to 179°). Through their 6 O, Cu3 to Cu6 each share faces with 3 Ba and 5 Sr, and corners with 4 Cu (Cu–O–Cu 167 to 179°) and 2 Co. Through its 6 O, each Co shares faces with 3 Ba and 5 Sr, and corners with 4 Cu and 2 Co (Co–O–Co 165 to 176°).", "The formation energy is relative to bcc Ba, fcc Sr (ferromagnetic in r²SCAN, unlike the real metal; the moments lower that metal by about 8 meV per Sr atom), fcc Cu, ferromagnetic fcc Co (lower in r²SCAN than its usual form) and O₂ molecules.", "The SrO₂ in the mixture lies 9 meV per atom below a measured form, which is in space group I4/mmm (COD 1010114).", "No other structure of this formula was found to lie lower.", "Against the structure on which the magnetic orders were first compared, the lowest one's relaxation strains the crystal by up to 1.4% and shifts atoms by up to 0.32 Å."]}, "run_times": {"relaxation_and_ground_state": ["The learned potential PET-OMat, first guess at the structure, which DFT may not use (40 atoms): 13 s on 4 vCPUs (AMD EPYC).", "r²SCAN single point, 25 runs: from 14 s (40 atoms, 48 k-points, light settings) to 12 min (80 atoms, 128 k-points, spin-polarised) on 16 vCPUs, summing to 57 min.", "r²SCAN relaxation, 4 runs (spin-polarised): from 99 s (40 atoms, 90 k-points, 6 steps) to 19 min (80 atoms, 128 k-points, 17 steps) on 16 vCPUs, summing to 33 min.", "r²SCAN single point with band energies (80 atoms, 128 k-points, bands at 68 k-points, spin-polarised): 19 min on 16 vCPUs (Intel Xeon).", "Together these used 29 vCPU-hours."]}}